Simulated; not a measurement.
{"formula": "CaZrTeO6", "space_group": "P-31c", "property": "Bader charges", "method": {"name": "r²SCAN, with Bader's analysis of the density", "program": "our DFT code", "known_error": "In our tests on over 100 crystals, our DFT code's and VASP's mean charges of an element differed by 0.01 e in the median, and by about 0.3 e at most, in perchlorates, where our DFT code's match a calculation with all the electrons."}, "notes": ["A Bader charge is not an oxidation state: in a salt it's usually smaller, and in an alloy it also counts how the atoms share the space.", "Our own script averages the atoms' charges, and gives any maximum of the density on a bond between two like atoms of a non-metal or metalloid to those atoms.", "The values leave out spin–orbit coupling.", "The remaining notes are on the crystal's structure and ground state.", "The crystal lies 43 meV per atom above another structure of this formula, one from our own calculations in space group Pna2_1.", "The gap in r²SCAN is typically 20 to 30% too narrow, by our tests."], "values": {"mean_charges_e": {"Ca": 1.68, "Zr": 2.68, "Te": 3.44, "O": -1.3}, "mean_basin_volumes_Å3": {"Ca": 12.6, "Zr": 10.3, "Te": 8.4, "O": 15.3}}, "structure": {"cell": {"a": 5.378, "c": 9.818}, "sites": [["Ca", "2b", 0, 0, 0], ["Zr", "2c", "1/3", "2/3", 0.25], ["Te", "2d", "2/3", "1/3", 0.25], ["O", "12i", 0.0247, 0.3799, 0.6407]], "relaxed_in": "r²SCAN", "starting_structure": "a calculated one from the Alexandria database"}, "ground_state": {"method": "r²SCAN", "program": "our DFT code", "energy_above_hull_meV_per_atom": 43, "magnetic_order": "none"}, "run_times": {"this_property": ["Our DFT code, r²SCAN single point with Bader charges (18 atoms, 196 k-points): 21 s on 4 vCPUs (AMD EPYC)."]}}